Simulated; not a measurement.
{"formula": "Er", "space_group": "P6_3/mmc", "property": "relaxed structure and ground state", "method": {"name": "r²SCAN+D4", "program": "our DFT code", "in_general": "The crystal is relaxed with density functional theory in our DFT code, a plane-wave PAW code, using r²SCAN+D4, with spin. That is r²SCAN, a meta-GGA functional, with the D4 correction for dispersion forces. DFT starts from a learned potential's guess (PET-MAD or PET-OMat) where that lies near the starting structure, and from the starting structure too where the guess goes far. A few collinear magnetic orders are tried wherever a moment survives, and the relaxation keeps the starting symmetry unless such an order lowers it. All this is at 0 K, for perfectly ordered crystals, without zero-point energy, spin–orbit coupling or a Hubbard U. D4 adds an attraction between pairs of atoms, whose strength goes by their elements, their numbers of neighbours and their estimated charges, and a term for triples. For many elements the pairs' strength can change abruptly with the number of neighbours, which put steps of up to 40 meV per atom in the energies of their measured crystals as we scaled the cells. Such steps turned up with Be, Na, Mg, K, Ca, Cr, Mn, Fe, Co, Ni, Rb, Sr, Tc, Ru, Pd, In, Sn, Cs, Ba, Eu, Re, Os, Tl and Pb, though seldom with some of them. Smaller ones, of up to about 7 meV per atom, also turned up with some of the other elements, most often Mo and W.", "caveats": ["The steps are smaller in alloys. The energy above competing phases mostly cancels these steps. A frozen 4f shell overstates the lanthanides' contraction. In our r²SCAN tests against measured cells, insulators' volumes were typically 2% too large with Pr or Nd and 1 to 2% too small with Dy to Tm, against 0.5% too large with Y, La or Lu.", "Our PAW files hold the 4f electrons of Er in the core, as those of a trivalent ion, so its 4f moments and levels are left out unless a method treats that shell by name."]}, "notes": ["Er is calculated as trivalent, with its 4f electrons held in the core, so their moment and levels are left out. Its PAW file is pslibrary's, regenerated by Quantum ESPRESSO 7.5's atomic code with an added f projector that was set by agreement with VASP."], "caution": "Some of these results are doubtful; see the notes after them.", "values": {"volume_Å3_per_atom": 30.87, "density_g_per_cm3": 9.0, "formation_energy_eV_per_atom": 0.0, "band_gap_eV": 0.0, "magnetic_order_without_4f_moments": "ferromagnetic", "net_spin_moment_without_4f_moments_μB_per_formula_unit": 0.59, "largest_atomic_spin_moment_without_4f_moments_μB": 0.34}, "structure": {"cell": {"a": 3.544, "c": 5.675}, "sites": [["Er", "2c", "1/3", "2/3", 0.25]], "relaxed_in": "r²SCAN+D4", "starting_structure": "a measured one from the Crystallography Open Database", "before_relaxation": {"space_group": "P6_3/mmc", "cell": {"a": 3.559, "c": 5.587}, "sites": [["Er", "2c", "1/3", "2/3", 0.25]]}}, "measured": ["Measured at an unlisted temperature: a = 3.559 Å and c = 5.587 Å (Spedding et al., Acta Crystallographica, 1956; COD 9010995). The relaxed volume is 0.7% larger."], "notes_on_the_results": {"notes": ["Relaxed Er: space group P6_3/mmc, 2 atoms in the primitive cell, 30.87 Å³ per atom, 9.00 g/cm³", "Neighbours: Er has 12 Er (6 at 3.50 and 6 at 3.54 Å) [anticuboctahedron].", "Formation energy: 0.000 eV per atom, from hcp Er (space group P6_3/mmc, with weak ferromagnetic 5d moments in r²SCAN+D4).", "Holding 4f in the core leaves false steps in formation energy. Beyond La's own error against measurement, our sesquioxides in plain r²SCAN are bound too weakly by 0.4 eV for each Pr, 0.25 for Nd and 0.1 for Sm, and too strongly for Dy, Ho and Tm. The steps are smaller in alloys. The energy above competing phases mostly cancels these steps. A frozen 4f shell overstates the lanthanides' contraction. In our r²SCAN tests against measured cells, insulators' volumes were typically 2% too large with Pr or Nd and 1 to 2% too small with Dy to Tm, against 0.5% too large with Y, La or Lu.", "Magnetism: ferromagnetic, with a net moment of 0.59 μB per formula unit (μ₀M = 0.223 T). The moments within atomic spheres, whose radii are about 0.4 of each atom's shortest bond and so grow with it, are Er 0.34 μB. Er's 4f moment is left out, since its 4f electrons are held in the core.", "This is the lowest state found from seven collinear starts. On the structure relaxed from parallel spins, rougher runs with fewer k-points give the states these energies in meV per Er, by the share of Er–Er pairs that are opposed: parallel, 0; half at 3.50 Å (0.2 μB on Er), +7.0; no moments, +27. With each relaxed and with the full k-points, the best other state lies 5.7 meV per Er higher.", "Band gap (r²SCAN+D4): none, so it is a metal. The density of states at the Fermi level, averaged over about 0.1 eV, is 0.85 per eV per atom. Its spin polarisation is 3%, in favour of the minority spin."], "on_the_method": {"caveats": ["Holding 4f in the core leaves false steps in formation energy. Beyond La's own error against measurement, our sesquioxides in plain r²SCAN are bound too weakly by 0.4 eV for each Pr, 0.25 for Nd and 0.1 for Sm, and too strongly for Dy, Ho and Tm."]}}, "run_times": {"this_calculation": ["Our DFT code, r²SCAN+D4 single point (2 atoms, 196 k-points, spin-polarised): 3 s on 4 vCPUs (AMD EPYC).", "Our DFT code, r²SCAN+D4 single point, 13 runs: from 2 s (2 atoms, 1,152 k-points, light settings) to 77 s (4 atoms, 576 k-points, spin-polarised, light settings) on 16 vCPUs (Intel Xeon), summing to 6.8 min.", "Our DFT code, r²SCAN+D4 relaxation, 6 runs (spin-polarised): from 12 s (2 atoms, 4,332 k-points, 3 steps) to 58 s (2 atoms, 1,764 k-points, 6 steps) on 16 vCPUs (Intel Xeon), summing to 2.9 min.", "Our DFT code, r²SCAN+D4 single point with band energies (2 atoms, 4,332 k-points, bands at 300 k-points, spin-polarised): 10 s on 16 vCPUs (Intel Xeon).", "Together these used 2.6 vCPU-hours."]}}